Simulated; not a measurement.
{"formula": "TiVO3", "space_group": "R-3", "property": "surface energy and band edges", "of": {"face": "(0 1 -1 2)", "termination": "O, with O at 0.13 Å and TiV at 0.47 Å beneath it as cut"}, "method": {"name": "r²SCAN+U (U = 1.4 eV on Ti and 1 eV on V) on a slab, with HSE06 for the band edges that are marked so", "program": "dft", "known_error": "Magnets with a gap are untested, and on ten faces of other crystals ionisation energies were on average 0.8 eV too low in r²SCAN and 0.4 eV off in HSE06, and up to 1.7 and 1.1 too low. No slab in those tests had a U."}, "notes": ["The slab was started in the crystal's magnetic order, and no other was tried at the face.", "The moments are sizes, for each element's outermost atoms, however deep those lie. Each is within a sphere whose radius is about 0.4 of its atom's shortest bond, so a change in that bond at the face changes the value by that alone.", "The cut breaks 7.1 Ti–O (1.89 Å) and 7.1 V–O (2.11 Å) bonds per nm², for the two new faces together.", "With a U, the d or f electrons at a face may have several states, and no other was sought.", "The slab is bare and stoichiometric. A learned potential (PET-OMat) chose its cut and starting positions, from which r²SCAN+U relaxed it, with its middle held. A reconstruction may have been missed.", "The remaining notes are on the crystal's structure and ground state.", "In our tests on oxides, the gap in r²SCAN with a U missed measured ones by 0.5 eV on average, and was about as often too wide as too narrow.", "r²SCAN+U can choose the wrong magnetic order, or give one to a crystal that really has none."], "values": {"surface_energy_J_per_m2": 1.38, "ionisation_energy_eV": 3.84, "electron_affinity_eV": 2.8, "ionisation_energy_hse06_eV": 4.2, "electron_affinity_hse06_eV": 2.56, "gap_at_face_eV": 1.04, "tensile_surface_stress_averaged_over_directions_N_per_m": 0.0, "outer_atoms_move_out_from_slab_middle_A": {"O": -0.03}, "moment_within_spheres_of_topmost_atoms_μB": {"V": 2.02}, "their_moment_within_spheres_in_the_crystal_μB": {"V": 2.06}}, "structure": {"cell": {"a": 5.081, "c": 14.081}, "sites": [["Ti", "6c", 0, 0, 0.1466], ["V", "6c", 0, 0, 0.3465], ["O", "18f", 0.0177, 0.3162, 0.7542]], "relaxed_in": "r²SCAN+U (U = 1.4 eV on Ti and 1 eV on V)", "starting_structure": "a calculated one from the Materials Project", "slab": {"atoms": 100, "thickness_A": 18.7, "surface_cell": {"a": 5.08, "b": 11.07, "gamma": 90.0}}}, "ground_state": {"method": "r²SCAN+U", "program": "dft", "energy_above_hull_meV_per_atom": 0, "magnetic_order": "antiferromagnetic"}, "run_times": {"this_property": ["The learned potential PET-OMat, first guess at the structure, which DFT may not use (20 atoms): 8 s on 4 vCPUs (AMD EPYC).", "The learned potential PET-OMat, screening and relaxations of candidate slabs, 4 runs: from 49 s (at most 96 atoms, 1 face) to 6.1 min (at most 200 atoms, 8 faces) on 16 vCPUs (AMD EPYC), summing to 10 min.", "r²SCAN+U relaxation in a fixed cell, 6 runs (spin-polarised, cell with vacuum): from 20 s (40 atoms, 16 k-points, 5 steps) to 2.2 min (100 atoms, 8 k-points, 5 steps) on 16 vCPUs (AMD EPYC), summing to 7.1 min.", "r²SCAN+U single point, 8 runs (spin-polarised, cell with vacuum): from 15 s (40 atoms, 16 k-points) to 2.5 min (100 atoms, 12 k-points) on 16 vCPUs, summing to 6.8 min.", "r²SCAN+U single point, 4 runs (spin-polarised): from 13 s (20 atoms, 48 k-points) to 26 s (40 atoms, 9 k-points, cell with vacuum) on 4 vCPUs (AMD EPYC), summing to 70 s.", "r²SCAN+U single point with band energies, 3 runs (spin-polarised, cell with vacuum): from 2.0 min (60 atoms, 16 k-points, bands at 14 k-points) to 4.2 min (100 atoms, 12 k-points, bands at 22 k-points) on 16 vCPUs, summing to 9.0 min.", "r²SCAN+U single point with band energies (20 atoms, 32 k-points, bands at 1 k-point, spin-polarised): 6 s on 4 vCPUs (AMD EPYC).", "HSE06 single point with band energies (20 atoms, 32 k-points, bands at 4 k-points, spin-polarised): 34 s on 16 vCPUs (AMD EPYC).", "HSE06 single point, 3 runs (spin-polarised, cell with vacuum): from 19 min (40 atoms, 9 k-points) to 51 min (60 atoms, 6 k-points) on 16 vCPUs (AMD EPYC), summing to 1.9 h.", "Together these used 40 vCPU-hours.", "These runs were for 3 cuts of its faces together."]}}